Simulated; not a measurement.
{"material": "Sr(001) on Al-ended V₂AlC(0001) (211 MAX structure)", "family": "metal films on conducting carbides and nitrides", "design": {"metal": "Sr(001)", "substrate": "V2AlC(0001):Al"}, "interface": "Sr(001) on Al-ended V₂AlC(0001) (211 MAX structure)", "metal_structure": "fcc", "model": "A clean film on a clean face, at 0 K. It is strained to a common cell with at least six of its atoms to a layer, and never to a smaller one or a multiple of that, even where the two lattices match, so it usually meets the face at many different sites. The work of adhesion is the work to part them, or twice the metal's surface energy if that is less. The contact angle follows from it by the Young–Dupré equation.", "method": "r²SCAN+rVV10 with PAW at 450 eV, in the DFT code. The learned potential PET-MAD searched for the face's reconstruction and the film's placing, and DFT relaxed the lowest that it found, with the ceramic's lower half held and the film's outer layers rigid. There is no dipole correction. Each material's crystal and surface energy, and an insulator's band edges, were calculated once beforehand, and aren't among this design's timed runs.", "check_against_measurements": {"summary": "The work of adhesion was compared with published wetting, mostly read at second hand (Samsonov 1980, Xiao 1996, Nicholas 1998, Frage 2002, and others). Nearly all is of liquid drops, whose works were divided by 0.78, the median ratio of the liquids' measured tensions to the calculated surface energies. Only six pairs on these crystals were scored, too few for a verdict. Changes between Ag, Cu, Co and Ni on TiN were 0.89 J/m² off, against 1.68 for predicting none. The one change of substrate was 2.7 J/m² off, against a single doubtful angle for Co on ZrN, so the least change is supported only for a change of metal. On TiN and TiC, Ag, Cu, Co and Sn came out 0.5 to 1.2 J/m² too high. Pairs that reacted in the laboratory or were disputed were left out, though some are allowed here, such as Co on TiC. The angle was not scored, and the height is unchecked. Those six are all on the rock salt structure. Two that were found later, Cu on Mo₂C and Ag on Ti₂SnC, were missed by 0.1 and 0.2 J/m². The second was calculated to wet fully, so its value is just twice silver's surface energy. The other structures are unchecked, as are films of Sb, Bi and compounds.", "properties": {"work of adhesion": {"bar": "missed, with an error in a change of 1.30 J/m² where at most 0.45 was allowed, on 4 independent changes where 8 were needed", "least_change_taken_as_resolved": "1.5 J/m²"}}}, "warnings": ["This face's ending names its highest atoms, or an ionic crystal's highest cation, which needn't make up its whole outer plane."], "work_of_adhesion_J_per_m2": 0.84, "work_to_part_J_per_m2": 1.37, "work_to_part_before_sides_relax_J_per_m2": 1.44, "work_to_part_by_PET_MAD_J_per_m2": 1.29, "given_back_as_sides_relax_J_per_m2": {"film": 0.02, "ceramic": 0.05}, "contact_angle_degrees": 0, "metal_surface_energy_J_per_m2": 0.42, "ceramic_surface_energy_mean_of_both_faces_J_per_m2": 2.72, "first_layer_above_highest_ceramic_atom_angstrom": 2.79, "first_layer_to_nearest_ceramic_atom": {"Sr–Al": {"least_angstrom": 3.12, "mean_angstrom": 3.23, "film_atoms": 6, "film_atoms_near_the_least": 6, "near_means_within_angstrom": 0.35}, "Sr–V": {"least_angstrom": 5.12, "mean_angstrom": 5.23, "film_atoms": 6, "film_atoms_near_the_least": 6, "near_means_within_angstrom": 0.35}, "Sr–C": {"least_angstrom": 6.19, "mean_angstrom": 6.32, "film_atoms": 6, "film_atoms_near_the_least": 6, "near_means_within_angstrom": 0.35}}, "in_the_top_angstrom_of_a_cell_of_the_bare_face": "1 Al", "area_angstrom2": 107.7, "film_principal_strains": [0.0072, -0.0308], "angle_as_laid_between_film_shortest_in_plane_bond_and_face_shortest_repeat_degrees": 0.0, "k_mesh": [3, 2, 1], "crystals": ["V₂AlC is indexed in P63/mmc, with a = 2.880 Å, c = 13.098 Å, as DFT relaxed it. It started from the Materials Project's entry mp-1025497, which PET-MAD relaxed first."], "structure_relaxed_by_PET_MAD": {"cell_angstrom": [[-4.32, 7.482, 0.0], [-8.64, -9.977, 0.0], [0.0, 0.0, 34.23]], "elements": ["Al", "Al", "Al", "Al", "Al", "Al", "Al", "Al", "Al", "Al", "Al", "Al", "Al", "Al", "Al", "V", "V", "V", "V", "V", "V", "V", "V", "V", "V", "V", "V", "V", "V", "V", "C", "C", "C", "C", "C", "C", "C", "C", "C", "C", "C", "C", "C", "C", "C", "V", "V", "V", "V", "V", "V", "V", "V", "V", "V", "V", "V", "V", "V", "V", "Al", "Al", "Al", "Al", "Al", "Al", "Al", "Al", "Al", "Al", "Al", "Al", "Al", "Al", "Al", "V", "V", "V", "V", "V", "V", "V", "V", "V", "V", "V", "V", "V", "V", "V", "C", "C", "C", "C", "C", "C", "C", "C", "C", "C", "C", "C", "C", "C", "C", "V", "V", "V", "V", "V", "V", "V", "V", "V", "V", "V", "V", "V", "V", "V", "Sr", "Sr", "Sr", "Sr", "Sr", "Sr", "Sr", "Sr", "Sr", "Sr", "Sr", "Sr", "Sr", "Sr", "Sr", "Sr", "Sr", "Sr", "Sr", "Sr", "Sr", "Sr", "Sr", "Sr"], "positions_angstrom": [[-10.139, -4.105, 16.458], [-8.651, -1.665, 16.509], [-7.113, 0.888, 16.44], [-5.776, 3.409, 16.458], [-8.619, -6.722, 16.426], [-7.304, -4.209, 16.451], [-5.772, -1.661, 16.531], [-4.271, 0.772, 16.426], [-2.877, 3.336, 16.498], [-11.52, -1.652, 16.288], [-5.754, -6.642, 16.529], [-4.311, -4.148, 16.511], [-2.924, -1.673, 16.295], [-1.431, 0.822, 16.577], [-4.338, 5.858, 16.547], [-8.651, -3.319, 14.294], [-7.197, -0.831, 14.306], [-5.749, 1.671, 14.288], [-4.316, 4.169, 14.301], [-7.196, -5.833, 14.292], [-5.763, -3.327, 14.315], [-4.337, -0.833, 14.268], [-2.866, 1.659, 14.299], [-10.08, -5.818, 14.302], [-10.069, -0.823, 14.272], [-8.637, 1.664, 14.305], [-2.885, -3.339, 14.27], [-1.431, -0.824, 14.279], [-8.655, -8.32, 14.267], [-11.53, -3.335, 14.27], [-10.085, -2.493, 13.152], [-8.634, 0.004, 13.162], [-7.202, 2.486, 13.157], [-5.762, 4.989, 13.158], [-8.641, -4.989, 13.169], [-7.201, -2.496, 13.176], [-5.769, 0.004, 13.157], [-4.314, 2.498, 13.168], [-2.88, 4.983, 13.156], [-7.203, -7.486, 13.151], [-5.761, -4.987, 13.174], [-4.328, -2.5, 13.157], [-2.883, -0.002, 13.157], [-1.445, 2.5, 13.155], [-0.002, -0.002, 13.138], [-10.076, -4.163, 12.027], [-8.635, -1.665, 12.03], [-7.202, 0.828, 12.029], [-5.757, 3.322, 12.028], [-8.642, -6.647, 12.026], [-7.2, -4.158, 12.039], [-5.769, -1.67, 12.03], [-4.321, 0.834, 12.028], [-2.883, 3.323, 12.031], [-11.518, -1.664, 12.018], [-5.758, -6.648, 12.029], [-4.328, -4.163, 12.03], [-2.884, -1.667, 12.025], [-1.448, 0.83, 12.02], [-4.323, 5.811, 12.02], [-8.64, -3.325, 9.853], [-7.2, -0.831, 9.853], [-5.76, 1.663, 9.853], [-4.32, 4.157, 9.853], [-7.2, -5.82, 9.853], [-5.76, -3.325, 9.853], [-4.32, -0.831, 9.853], [-2.88, 1.663, 9.853], [-10.08, -5.82, 9.853], [-10.08, -0.831, 9.853], [-8.64, 1.663, 9.853], [-2.88, -3.325, 9.853], [-1.44, -0.831, 9.853], [-8.64, -8.314, 9.853], [-11.52, -3.325, 9.853], [-10.082, -4.155, 7.694], [-8.642, -1.661, 7.694], [-7.202, 0.833, 7.694], [-5.762, 3.327, 7.694], [-8.642, -6.65, 7.694], [-7.202, -4.155, 7.694], [-5.762, -1.661, 7.694], [-4.322, 0.833, 7.694], [-2.882, 3.327, 7.694], [-11.522, -1.661, 7.694], [-5.762, -6.65, 7.694], [-4.322, -4.155, 7.694], [-2.882, -1.661, 7.694], [-1.442, 0.833, 7.694], [-4.322, 5.821, 7.694], [-10.082, -2.492, 6.545], [-8.642, 0.002, 6.545], [-7.202, 2.496, 6.545], [-5.762, 4.99, 6.545], [-8.642, -4.986, 6.545], [-7.202, -2.492, 6.545], [-5.762, 0.002, 6.545], [-4.322, 2.496, 6.545], [-2.882, 4.99, 6.545], [-7.202, -7.48, 6.545], [-5.762, -4.986, 6.545], [-4.322, -2.492, 6.545], [-2.882, 0.002, 6.545], [-1.442, 2.496, 6.545], [-0.002, 0.002, 6.545], [-8.642, -3.323, 5.5], [-7.202, -0.829, 5.5], [-5.762, 1.665, 5.5], [-4.322, 4.159, 5.5], [-7.202, -5.817, 5.5], [-5.762, -3.323, 5.5], [-4.322, -0.829, 5.5], [-2.882, 1.665, 5.5], [-10.082, -5.817, 5.5], [-10.082, -0.829, 5.5], [-8.642, 1.665, 5.5], [-2.882, -3.323, 5.5], [-1.442, -0.829, 5.5], [-8.642, -8.311, 5.5], [-11.522, -3.323, 5.5], [-11.791, -1.953, 19.299], [-15.356, -4.024, 19.297], [-18.974, -6.089, 19.368], [-13.956, 1.804, 19.317], [-13.17, -7.726, 19.297], [-16.837, -9.842, 19.35], [-8.919, -2.771, 22.553], [-12.507, -4.852, 22.559], [-16.099, -6.921, 22.56], [-11.072, 0.969, 22.576], [-14.66, -1.123, 22.554], [-18.269, -3.179, 22.567], [-11.784, -1.923, 25.698], [-15.384, -4.002, 25.698], [-18.984, -6.08, 25.698], [-13.944, 1.818, 25.698], [-13.224, -7.743, 25.698], [-16.824, -9.821, 25.698], [-8.904, -2.755, 28.73], [-12.504, -4.833, 28.73], [-16.104, -6.912, 28.73], [-11.064, 0.987, 28.73], [-14.664, -1.092, 28.73], [-18.264, -3.17, 28.73]]}, "structure_relaxed_by_DFT": {"cell_angstrom": [[-4.32, 7.482, 0.0], [-8.64, -9.977, 0.0], [0.0, 0.0, 34.23]], "elements": ["Al", "Al", "Al", "Al", "Al", "Al", "Al", "Al", "Al", "Al", "Al", "Al", "Al", "Al", "Al", "V", "V", "V", "V", "V", "V", "V", "V", "V", "V", "V", "V", "V", "V", "V", "C", "C", "C", "C", "C", "C", "C", "C", "C", "C", "C", "C", "C", "C", "C", "V", "V", "V", "V", "V", "V", "V", "V", "V", "V", "V", "V", "V", "V", "V", "Al", "Al", "Al", "Al", "Al", "Al", "Al", "Al", "Al", "Al", "Al", "Al", "Al", "Al", "Al", "V", "V", "V", "V", "V", "V", "V", "V", "V", "V", "V", "V", "V", "V", "V", "C", "C", "C", "C", "C", "C", "C", "C", "C", "C", "C", "C", "C", "C", "C", "V", "V", "V", "V", "V", "V", "V", "V", "V", "V", "V", "V", "V", "V", "V", "Sr", "Sr", "Sr", "Sr", "Sr", "Sr", "Sr", "Sr", "Sr", "Sr", "Sr", "Sr", "Sr", "Sr", "Sr", "Sr", "Sr", "Sr", "Sr", "Sr", "Sr", "Sr", "Sr", "Sr"], "positions_angstrom": [[-10.111, -4.111, 16.405], [-8.644, -1.678, 16.472], [-7.121, 0.879, 16.374], [-5.771, 3.393, 16.394], [-8.613, -6.702, 16.379], [-7.3, -4.209, 16.377], [-5.756, -1.656, 16.515], [-4.276, 0.775, 16.378], [-2.862, 3.333, 16.45], [-11.516, -1.654, 16.263], [-5.763, -6.634, 16.494], [-4.297, -4.147, 16.487], [-2.938, -1.691, 16.259], [-1.434, 0.821, 16.564], [-4.326, 5.835, 16.544], [-8.654, -3.314, 14.249], [-7.198, -0.83, 14.262], [-5.749, 1.672, 14.238], [-4.314, 4.172, 14.257], [-7.196, -5.835, 14.246], [-5.762, -3.326, 14.267], [-4.346, -0.836, 14.231], [-2.865, 1.66, 14.256], [-10.078, -5.817, 14.25], [-10.071, -0.821, 14.234], [-8.638, 1.666, 14.261], [-2.893, -3.344, 14.229], [-1.435, -0.825, 14.247], [-8.659, -8.323, 14.23], [-11.535, -3.334, 14.232], [-10.088, -2.491, 13.124], [-8.632, 0.005, 13.129], [-7.2, 2.485, 13.121], [-5.764, 4.989, 13.132], [-8.638, -4.987, 13.134], [-7.201, -2.495, 13.138], [-5.769, 0.006, 13.122], [-4.309, 2.501, 13.135], [-2.878, 4.984, 13.121], [-7.204, -7.489, 13.122], [-5.76, -4.987, 13.137], [-4.329, -2.5, 13.122], [-2.885, -0.004, 13.132], [-1.444, 2.5, 13.12], [-0.005, -0.003, 13.112], [-10.078, -4.157, 11.998], [-8.639, -1.662, 12.001], [-7.202, 0.83, 11.999], [-5.756, 3.326, 11.999], [-8.64, -6.65, 11.997], [-7.2, -4.156, 12.008], [-5.767, -1.665, 11.999], [-4.318, 0.834, 11.999], [-2.882, 3.325, 12.001], [-11.521, -1.663, 11.993], [-5.759, -6.65, 11.999], [-4.325, -4.162, 11.999], [-2.882, -1.664, 11.999], [-1.447, 0.829, 11.994], [-4.325, 5.815, 11.995], [-8.64, -3.325, 9.853], [-7.2, -0.831, 9.853], [-5.76, 1.663, 9.853], [-4.32, 4.157, 9.853], [-7.2, -5.82, 9.853], [-5.76, -3.325, 9.853], [-4.32, -0.831, 9.853], [-2.88, 1.663, 9.853], [-10.08, -5.82, 9.853], [-10.08, -0.831, 9.853], [-8.64, 1.663, 9.853], [-2.88, -3.325, 9.853], [-1.44, -0.831, 9.853], [-8.64, -8.314, 9.853], [-11.52, -3.325, 9.853], [-10.082, -4.155, 7.694], [-8.642, -1.661, 7.694], [-7.202, 0.833, 7.694], [-5.762, 3.327, 7.694], [-8.642, -6.65, 7.694], [-7.202, -4.155, 7.694], [-5.762, -1.661, 7.694], [-4.322, 0.833, 7.694], [-2.882, 3.327, 7.694], [-11.522, -1.661, 7.694], [-5.762, -6.65, 7.694], [-4.322, -4.155, 7.694], [-2.882, -1.661, 7.694], [-1.442, 0.833, 7.694], [-4.322, 5.821, 7.694], [-10.082, -2.492, 6.545], [-8.642, 0.002, 6.545], [-7.202, 2.496, 6.545], [-5.762, 4.99, 6.545], [-8.642, -4.986, 6.545], [-7.202, -2.492, 6.545], [-5.762, 0.002, 6.545], [-4.322, 2.496, 6.545], [-2.882, 4.99, 6.545], [-7.202, -7.48, 6.545], [-5.762, -4.986, 6.545], [-4.322, -2.492, 6.545], [-2.882, 0.002, 6.545], [-1.442, 2.496, 6.545], [-0.002, 0.002, 6.545], [-8.642, -3.323, 5.5], [-7.202, -0.829, 5.5], [-5.762, 1.665, 5.5], [-4.322, 4.159, 5.5], [-7.202, -5.817, 5.5], [-5.762, -3.323, 5.5], [-4.322, -0.829, 5.5], [-2.882, 1.665, 5.5], [-10.082, -5.817, 5.5], [-10.082, -0.829, 5.5], [-8.642, 1.665, 5.5], [-2.882, -3.323, 5.5], [-1.442, -0.829, 5.5], [-8.642, -8.311, 5.5], [-11.522, -3.323, 5.5], [-11.783, -1.932, 19.357], [-15.42, -4.023, 19.334], [-19.039, -6.14, 19.388], [-13.963, 1.812, 19.347], [-13.16, -7.69, 19.322], [-16.757, -9.805, 19.386], [-8.913, -2.757, 22.598], [-12.504, -4.836, 22.58], [-16.093, -6.91, 22.585], [-11.062, 0.97, 22.593], [-14.658, -1.11, 22.57], [-18.256, -3.173, 22.582], [-11.782, -1.931, 25.722], [-15.382, -4.01, 25.722], [-18.982, -6.088, 25.722], [-13.942, 1.81, 25.722], [-13.222, -7.751, 25.722], [-16.822, -9.829, 25.722], [-8.902, -2.762, 28.755], [-12.502, -4.841, 28.755], [-16.102, -6.919, 28.755], [-11.062, 0.979, 28.755], [-14.662, -1.1, 28.755], [-18.262, -3.178, 28.755]]}, "work_of_adhesion_is_capped": "The calculated work to part is larger than the metal's own work of cohesion, so the work of adhesion is the latter. The work to part is the interface's, and a margin of under about 0.1 J/m² doesn't settle which would break first.", "run_times": ["search of a film's placings with PET-MAD (144 atoms): 90 s on 16 vCPUs (AMD EPYC).", "r²SCAN+rVV10 relaxation of a slab, 5 runs (24 to 144 atoms): 36 to 249 s each on 16 vCPUs (AMD EPYC, Intel Xeon)."]}